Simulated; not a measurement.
{"formula": "BiGa2S4", "space_group": "P4/nnc", "property": "doping limits", "method": {"name": "r²SCAN supercells of the charged native defects, at one k-point, corrected for their size, and set against HSE06's band edges", "program": "VASP 6.6.1, with our DFT code for the band edges and the permittivity, and pydefect 0.10.1 for the correction", "known_error": "Where two crystals' limits differed by 0.75 eV or more, the one with the lower value had reached the higher measured carrier density in 26 of 26 p-type pairs, mostly against three oxides, and 36 of 47 n-type ones, and in wide gaps the limits can be too hopeful by 0.7 eV or more."}, "notes": ["A limit is the Fermi level at which the first of these native defects costs nothing, and says nothing of whether a dopant dissolves or is shallow.", "The remaining notes are on the crystal's structure and ground state.", "Without spin–orbit coupling, the gap in r²SCAN of a compound of Pb, Bi or Po can be far wider than the real one, as it is in PbTe and Bi₂Te₃.", "With spin–orbit coupling a gap in r²SCAN is usually too narrow, so it needn't be nearer the real one than the gap without."], "caution": "Some of these results are doubtful; see the notes after them.", "structure": {"origin_choice": 2, "cell": {"a": 7.594, "c": 12.113}, "sites": [["Bi", "4e", 0.25, 0.25, 0.1201], ["Ga", "4c", 0.25, 0.75, 0.75], ["Ga", "4d", 0.25, 0.75, 0], ["S", "16k", 0.0891, 0.5903, 0.6252]], "relaxed_in": "r²SCAN", "starting_structure": "a calculated one from the Materials Project"}, "values": {"host_band_gap_eV": 3.3, "p_type_limit_above_valence_band_eV": null, "n_type_limit_below_conduction_band_eV": 0.83, "growth_for_these_limits": "the best for each doping"}, "ground_state": {"method": "r²SCAN", "program": "our DFT code", "energy_above_hull_meV_per_atom": 0, "magnetic_order": "none"}, "notes_on_the_results": {"notes": ["The limits are from vacancies of Bi, Ga and S; the vacancies of whole Bi₂ and Bi₂S₈ groups; interstitial Bi, Ga and S; the antisites Bi on Ga, Bi on S, Ga on Bi, Ga on S, S on Bi and S on Ga. Net charges are in brackets, with any spin. The elements' usual charges are no guide here, so each is taken with its electrons paired at growing charges of both signs, up to one that is too great for it, and beyond 4 only as far as its ions' full charges lead. Unpaired electrons are tried where one of those states has a level for them. A listed state needn't be the defect's stable one anywhere in the gap, and at a high charge may include carriers that the host traps beside it. A defect that rebuilds its bonds in a way that wasn't calculated may cost less, which would make a limit too hopeful. No group was calculated as an interstitial. The supercell has 56 atoms, and its images lie 10.7 Å apart. There, at one mean-value k-point, away from Γ, VASP relaxed 220 defect structures with PBEsol, and then, with r²SCAN, each defect's best at each charge that it held. A relaxation stops, often at its first step in the second functional, once it is predicted to gain under 4 meV more in the first or 8 meV in the second, and that gain is counted. One that runs out of steps may have up to 50 meV left. The size correction (after Kumagai and Oba) uses a static permittivity of 9.1 to 17.3 by axis.", "Aligned by the mean electrostatic potential, HSE06's valence-band top lies 0.26 eV below r²SCAN's, and its conduction-band bottom 0.16 eV above r²SCAN's, whose gap is 2.88 eV with the supercell's settings. These values leave out spin–orbit coupling, which narrows the ground state's gap by 0.84 eV. The chemical potentials are bounded by the crystal's competing phases, calculated in our DFT code with r²SCAN at 0 K. Any lower form of its own formula is ignored.", "p-type limit: not settled, since the whole cell rearranged around one form of Bi on Ga (4+), which might pin first. The structures that did settle put it at 0.71 eV or more, counted from the valence-band top into the gap. With the Fermi level at that value, interstitial Bi (3+) costs nothing. This is with chemical potentials, counted from the elements at 0 K, of −0.72 eV for Bi, −1.68 eV for Ga and −0.23 eV for S, in equilibrium with solid Bi₂S₃ from the Materials Project and solid Ga₂S₃ from the Materials Project.", "In that growth, with the Fermi level at the valence-band top, the formation energies, in the order in which the donors would pin it, are −2.13 eV for interstitial Bi (3+), −2.78 eV for interstitial Bi (5+), −1.06 eV for interstitial Bi (2+, spin 1/2), −1.04 eV for the S vacancy (4+), −0.87 eV for interstitial S (4+), −0.64 eV for interstitial Ga (3+), −1.03 eV for Bi on S (5+), −0.61 eV for interstitial S (3+, spin 1/2), −0.35 eV for interstitial S (2+), −0.33 eV for Bi on Ga (2+), −0.26 eV for Bi on S (4+, spin 1/2), −0.12 eV for the S vacancy (2+), −0.05 eV for Bi on S (3+), −0.05 eV for Bi on Ga (4+), 0.06 eV for Bi on Ga (3+, spin 1/2), 0.09 eV for interstitial Ga (2+, spin 1/2), 0.29 eV for S on Ga (3+), 0.82 eV for Ga on S (3+), 0.37 eV for interstitial Ga (+), 0.51 eV for interstitial Bi (+), 1.02 eV for Bi on S (2+, spin 1/2), 1.23 eV for S on Ga (2+, spin 1/2), 0.69 eV for Bi on Ga (+, spin 1/2), 2.07 eV for Ga on S (2+, spin 1/2), 1.17 eV for S on Bi (+), 1.56 eV for the Ga vacancy (+), 1.77 eV for S on Ga (+), 1.90 eV for the S vacancy (+, spin 1/2), 2.41 eV for Bi on S (+, spin 1) and 2.95 eV for Ga on S (+). Where a defect costs more at a greater charge, by these energies it never takes that charge with the Fermi level in the gap. For the Ga vacancy (3+), the Bi₂ vacancy (2+), the Bi₂ vacancy (4+), the Bi₂S₈ vacancy (2+), the Bi₂S₈ vacancy (4+), the Bi₂S₈ vacancy (6+), Bi on S (7+) and S on Bi (3+) there is only a rough estimate from PBEsol, by which each would pin the Fermi level later. Interstitial Bi (3+) has 4 S at 2.87 Å and 1 Bi at 3.12 Å, and one Bi atom has moved 0.9 Å towards it.", "n-type limit: 0.83 eV, counted from the conduction-band bottom into the gap. With the Fermi level there, the Ga vacancy (3−) costs nothing. This is in the growth that favours n-type doping most, with chemical potentials, counted from the elements at 0 K, of 0.00 eV for Bi, −0.60 eV for Ga and −0.95 eV for S, in equilibrium with elemental Bi and solid Ga₂S₃ from the Materials Project.", "In that growth, with the Fermi level at the conduction-band bottom, the formation energies, in the order in which the acceptors would pin it, are −2.50 eV for the Ga vacancy (3−), −3.00 eV for the Bi₂ vacancy (4−), −1.26 eV for the Bi vacancy (2−, spin 1/2), −1.76 eV for the Bi vacancy (3−), −0.89 eV for Ga on Bi (2−), −0.31 eV for Bi on S (−), −0.28 eV for the Bi vacancy (−), −0.77 eV for the Bi₂ vacancy (3−, spin 1/2), −0.93 eV for the S vacancy (4−), −0.97 eV for S on Ga (5−), −0.54 eV for S on Ga (3−), −0.50 eV for S on Bi (3−), −0.62 eV for Bi on Ga (4−), −0.26 eV for the Ga vacancy (2−, spin 1/2), −0.24 eV for the S vacancy (2−), −0.26 eV for the S vacancy (3−, spin 1/2), −0.09 eV for Ga on Bi (−, spin 1/2), −0.27 eV for S on Ga (4−, spin 1/2), −0.18 eV for Bi on Ga (3−, spin 1/2), −0.16 eV for Ga on S (3−), −0.09 eV for Bi on Ga (2−), −0.19 eV for Bi on Ga (5−, spin 1/2), 0.45 eV for S on Bi (2−, spin 1/2), 0.59 eV for Ga on S (2−, spin 1/2), 1.16 eV for interstitial Bi (3−), 1.18 eV for S on Ga (2−, spin 1/2), 1.23 eV for interstitial Bi (2−, spin 1/2), 0.81 eV for the S vacancy (−, spin 1/2), 1.73 eV for the Bi₂ vacancy (2−, spin 1), 1.08 eV for Bi on Ga (−, spin 1/2), 1.38 eV for S on Bi (−), 7.58 eV for the Bi₂S₈ vacancy (5−, spin 1/2), 1.55 eV for Ga on S (−), 1.56 eV for interstitial Bi (−), 1.58 eV for the Ga vacancy (−), 1.79 eV for interstitial S (−, spin 1/2), 1.81 eV for interstitial Ga (−), 8.41 eV for the Bi₂S₈ vacancy (4−), 2.40 eV for S on Ga (−) and 9.79 eV for the Bi₂S₈ vacancy (3−, spin 1/2). Where a defect costs more at a greater charge, by these energies it never takes that charge with the Fermi level in the gap. For the Bi₂ vacancy (−) and the Bi₂S₈ vacancy (2−) there is only a rough estimate from PBEsol, by which each would pin the Fermi level later. Around the Ga vacancy (3−), its 4 nearest S (at first 2.29 Å away) move about 0.2 Å outwards.", "HSE06 often falls short in a gap this wide. DD-RSH-CAM, a hybrid whose exact exchange follows the crystal's screening in r²SCAN, puts the band edges 3.7 eV apart, by our DFT code and without spin–orbit coupling. With its edges in place of HSE06's, the same defects would give an n-type limit of 1.07 eV. In our tests on four oxides and nitrides, published n-type limits lay within about 0.2 eV of DD-RSH-CAM's, and three p-type ones between the two hybrids'.", "The Bi vacancy (+), the S vacancy (5+), the S vacancy (3+), interstitial Bi (4+), interstitial S (+), Bi on S (6+), Ga on Bi (2+), Ga on Bi (+), Ga on S (5+) and Ga on S (4+) are left out, since each doesn't hold that charge here, and takes electrons from the valence band or from distant atoms. The Bi vacancy (5−), the Bi vacancy (4−), the Bi₂ vacancy (6−), the Bi₂ vacancy (5−), interstitial Ga (3−), interstitial Ga (2−), interstitial S (2−), Bi on S (3−), Bi on S (2−), Ga on Bi (4−), Ga on Bi (3−), S on Bi (5−) and S on Bi (4−) are left out, since each doesn't hold that charge here, and gives electrons to the conduction band or to distant atoms. Whether a defect holds a charge was tested only in PBEsol or r²SCAN, so a state that is left out might be held with the Fermi level between r²SCAN's band edge and HSE06's. A hole or an electron in a wide orbital that is made of a band's own states is taken to move with that band's edge from r²SCAN to HSE06. The formation energies above include that change, which is 0.33 eV for interstitial Ga (−) and 0.16 eV for Bi on Ga (5−, spin 1/2)."]}, "run_times": {"this_property": ["Our DFT code, r²SCAN single point (28 atoms, 18 k-points): 13 s on 4 vCPUs (Intel Xeon 6975P-C).", "Our DFT code, HSE06 single point with band energies (28 atoms, 18 k-points, bands at 4 k-points): 2.9 min on 32 vCPUs (AMD EPYC).", "Our DFT code, r²SCAN single point with band energies (28 atoms, 32 k-points, bands at 4 k-points): 20 s on 4 vCPUs (Intel Xeon 6975P-C).", "Our DFT code, r²SCAN DFPT Γ-point phonons, permittivity and Born charges with their ground state (28 atoms, 18 k-points, further k-points of its own for the field's response): 98 s on 16 vCPUs (AMD EPYC).", "pydefect, finite-size charge corrections, 293 runs: 2 to 3 s each on 4 vCPUs, summing to 9.9 min.", "Our DFT code, r²SCAN DFPT permittivity and Born charges with their ground state (28 atoms, 18 k-points, further k-points of its own for the field's response): 43 s on 16 vCPUs (AMD EPYC).", "Our DFT code, RPA@r²SCAN dielectric matrix at one q-point with its ground state (28 atoms, 1 k-point, 2,914 empty bands, 100 eV screening cutoff): 1.9 min on 16 vCPUs (AMD EPYC).", "Our DFT code, DD-RSH-CAM single point (28 atoms, 18 k-points): 2.0 min on 32 vCPUs (AMD EPYC).", "Our DFT code, DD-RSH-CAM's screened stand-in single point with band energies (28 atoms, 18 k-points, bands at 4 k-points): 3.9 min on 32 vCPUs (AMD EPYC).", "Its runs, timed or not, include those on the perfect crystal, and any on an element, but not those behind its hull of competing phases."]}}